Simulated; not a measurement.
{"molecule": "BN", "what": "The cross section and rate for the ionisation of boron mononitride by electrons, with its polarisability, in the gas", "formula": "BN", "smiles": "[B]=[N]", "about": "Each species is calculated as one molecule in vacuum, in its lowest form found. Molecules are chosen to fill series, and some have never been made.", "series": ["The ions of diatomic nitrides, in the gas"], "method": {"structure": "The lowest form found of the neutral, a triplet, from starts that the learned potential OrbMol-v2 proposed. It was relaxed in ωB97X-D3(BJ), in PySCF.", "cross_section": "The binary-encounter-Bethe (BEB) model of Kim and Rudd (Phys. Rev. A 50, 3954), a formula with no fitted constant, on the binding and kinetic energies of Hartree–Fock orbitals from PySCF 2.15.1. Those are in def2-TZVP. The level with the largest share (99%) of the orbital that ωB97X-D3(BJ)'s ion lacks is moved to ωB97M-V's vertical ionisation energy, as is any that lies above that, and the others keep Hartree–Fock's energies, which are often too deep. The rates depend strongly on those levels, so they're rougher than the peak. It's the total over all the ions that a collision gives, but leaves out excitation followed by autoionisation. Orbitals of like energies are listed together.", "on_G₀W₀'s_levels": "The same sum, on ωB97X-D3(BJ)'s orbitals in that basis, with their binding energies from PySCF's G₀W₀ (density-fitted, by analytic continuation), and with no level moved. Each estimates a band of the photoelectron spectrum, without spin–orbit coupling, though beyond about 20 eV a real band often breaks up into satellites. Levels that DFT puts deeper than 40 eV only keep DFT's energies, and are marked so. A level's make-up is Löwdin's, in the free atoms' orbitals. Each spin has levels of its own, which only roughly stand for the ion's multiplets.", "dipole_and_polarisability": "ωB97M-V without its VV10 term, in PySCF, with all electrons in x2c-TZVPPall and diffuse functions. The polarisability is the electronic part alone, from the dipole in small static fields."}, "checks_against_measurements": ["On 13 measured peak cross sections of main-group molecules (etchants, CO2 and halides of Si, Ga, Ge and Sn), BEB on Hartree–Fock's levels is off by a mean of 1.54 Å² (20.6%), and it misses the limits that were set beforehand (20% in values, 50% in their differences, and 85% of those with the right sign). Its mean signed error is -9.8%, and its largest is 3.71 Å². Its differences between related molecules are 38% off, and 10 of the 11 that are clearly not zero have the right sign. On those 13, BEB on G₀W₀'s levels is off by 22.7%, and misses the limits too. On 7 more (alcohols, oxides of nitrogen and C2H2), which are too few to judge, the two are off by 12.5% and 20.6%, or 16.1% and 19.5% with a rough value for SiMe4.", "The rates, and the cross sections away from the peak, aren't checked.", "On 240 measured photoelectron bands up to 20 eV, of 50 small closed-shell molecules with no metal (matched in order), G₀W₀ is off by a mean of 0.24 eV (1.6%) and at most 1.0 eV, which passes the limit of 3% that was set beforehand. On 58 measured first bands of closed shells, many with heavy atoms, G₀W₀ is off by a mean of 0.15 eV (1.3%) and at most 0.5 eV, which passes the limit of 3% that was set beforehand. Radicals' aren't checked.", "On 16 measured polarisabilities (of hydrides, halides, three metallocenes and OsO4), ωB97M-V is off by a mean of 0.31 Å³ (3.6%), which passes the limit of 6% that was set beforehand, as do its trends. It had no case like this one, so this counts as unchecked."], "vertical_ionisation_energy_eV": {"ωB97M-V": 11.43, "PBE0-D3(BJ)": 11.51, "r²SCAN-D4": 11.61, "B2GP-PLYP-D3(BJ)": 11.54, "CCSD(T)": 11.66}, "Hartree–Fock_orbitals_[binding_eV,kinetic_eV,electrons]": [[11.7, 31.8, 1], [12.0, 38.0, 1, "moved to the ionisation energy"], [13.4, 35.6, 1], [13.9, 37.7, 1], [14.0, 49.8, 1], [16.2, 43.6, 1], [28.0, 56.2, 1], [30.9, 56.7, 1], [209.2, 296.8, 2], [424.3, 602.3, 2]], "BEB_cross_section_Å²": {"12 eV": 0.0349, "15 eV": 0.403, "20 eV": 1.24, "30 eV": 2.34, "50 eV": 3.26, "70 eV": 3.47, "100 eV": 3.39, "200 eV": 2.72, "500 eV": 1.61, "1000 eV": 0.98}, "its_peak": {"eV": 76, "Å²": 3.47}, "BEB_rate_coefficient_for_Maxwellian_electrons_m³_per_s": {"kT = 2 eV": {"value": 5.4e-17, "with_the_methods'_highest_and_lowest_ionisation_energies": [5.1e-17, 5.4e-17]}, "kT = 3 eV": {"value": 5.5e-16, "with_the_methods'_highest_and_lowest_ionisation_energies": [5.3e-16, 5.5e-16]}, "kT = 5 eV": {"value": 4.1e-15, "with_the_methods'_highest_and_lowest_ionisation_energies": [4.1e-15, 4.1e-15]}, "kT = 10 eV": {"value": 2.3e-14, "with_the_methods'_highest_and_lowest_ionisation_energies": [2.3e-14, 2.3e-14]}}, "on_G₀W₀'s_levels": {"G₀W₀_levels_[binding_eV,kinetic_eV,electrons,make-up]": [[11.6, 36.8, 1, "70% N 2p, 26% B 2p"], [12.3, 36.9, 1, "68% N 2p, 28% B 2p"], [12.4, 34.4, 1, "37% B 2s, 30% N 2p"], [13.0, 49.8, 1, "69% N 2p"], [13.5, 39.4, 1, "73% N 2p, 23% B 2p"], [14.7, 46.6, 1, "50% N 2p, 27% B 2s"], [25.0, 57.1, 1, "63% N 2s"], [26.8, 58.6, 1, "64% N 2s"], [188.8, 296.2, 2, "99% B 1s", "DFT's"], [393.3, 601.5, 2, "100% N 1s", "DFT's"]], "BEB_cross_section_Å²": {"12 eV": 0.0148, "15 eV": 0.45, "20 eV": 1.34, "30 eV": 2.5, "50 eV": 3.45, "70 eV": 3.67, "100 eV": 3.58, "200 eV": 2.86, "500 eV": 1.69, "1000 eV": 1.03}, "its_peak": {"eV": 75, "Å²": 3.67}, "BEB_rate_coefficient_for_Maxwellian_electrons_m³_per_s": {"kT = 2 eV": 5.6e-17, "kT = 3 eV": 5.9e-16, "kT = 5 eV": 4.5e-15, "kT = 10 eV": 2.5e-14}, "agreement": "Its first level, at 11.64 eV, is 2% above ωB97M-V's vertical ionisation energy. Its peak is 6% above that on Hartree–Fock's levels, and its rate at kT = 3 eV is 7% above theirs."}, "in_ωB97M-V": {"dipole_moment_D": 2.21, "mean_polarisability_Å³": 3.4}, "atoms_in_ωB97X-D3(BJ)_Å": "B 0.000 0.000 0.000; N -1.317 0.046 0.031", "run_times": ["ωB97X-D3(BJ) relaxations of a neutral species, with its vibrations, and its single points in four functionals and with spin–orbit coupling, and its ions at that structure, its Hartree–Fock orbitals and its dipole in small fields, in PySCF (2 atoms): 72 s on 4 vCPUs (AMD EPYC).", "ωB97X-D3(BJ) single points of a neutral and its cation, with the neutral's Hartree–Fock orbitals and G0W0 levels, in PySCF (2 atoms): 9 s on 4 vCPUs (AMD EPYC)."]}